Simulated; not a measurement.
{"formula": "Cs2LiAmCl6", "space_group": "Fm-3m", "property": "relaxed structure and formation energy", "method": {"name": "r²SCAN+rVV10", "program": "dft", "known_error": "On compounds of Pa to Cm in our tests, with or without rVV10, it missed over 50 measured formation enthalpies by 0.07 to 0.08 eV per atom and 147 volumes by 2.2% on average."}, "notes": ["DFT took every step of the relaxation. No distortion of lower symmetry was looked for, except any that an order of spins or orbitals brings, so the crystal may be unstable against one.", "The values with spin–orbit coupling rest on a further run, with no atom moved and the spins started along c. All the others leave it out. With Pa to Cm we haven't tested the coupling's effect on the formation energy against measurement, and it can differ much between functionals and between programs.", "The hull is built from a list of measured and predicted phases of these elements, in the same method. Most of those were relaxed by a learned potential and then loosely by DFT, which in a few left the potential's cell as it was.", "In our tests the cohesive energies of Th to Cm missed by up to 1 eV per atom.", "The density takes Am's mass number as 243.", "Our list of phases has no other structure of this formula, so none was compared.", "Nearly all the compounds of Am from which the hull is built are copies of like elements' compounds, so a missing competing phase is likelier than usual.", "A partly filled 5f shell has several states in r²SCAN, and a calculation can end in one that is up to 0.1 eV per atom above the lowest, with another gap and another ranking of the magnetic orders. In our tests against measurement, r²SCAN bound trivalent americium too weakly, by about 0.8 eV for each Am atom, and tetravalent by 0.4. So it can make americium divalent where it really isn't.", "The moments on americium are the spins alone, without the orbital moment. In trivalent americium, the usual kind, the orbital moment cancels the spin, so americium may really have no moment.", "Americium has no stable isotope, so this crystal is radioactive.", "With spin–orbit coupling a gap in r²SCAN+rVV10 is usually too narrow, so it needn't be nearer the real one than the gap without.", "r²SCAN+rVV10 can choose the wrong magnetic order, or give one to a crystal that really has none."], "caution": "Some of these results are doubtful; see the notes after them.", "structure": {"cell": {"a": 10.495}, "sites": [["Cs", "8c", 0.25, 0.25, 0.25], ["Li", "4a", 0, 0, 0], ["Am", "4b", 0.5, 0.5, 0.5], ["Cl", "24e", 0.2435, 0, 0]], "relaxed_in": "r²SCAN+rVV10", "before_relaxation": {"source": "a guess, made by putting other elements into another crystal's structure, with its cell estimated from like compounds, by learned potentials and a fit to DFT's volumes", "space_group": "Fm-3m", "cell": {"a": 10.553}, "sites": [["Cs", "8c", 0.25, 0.25, 0.25], ["Li", "4a", 0, 0, 0], ["Am", "4b", 0.5, 0.5, 0.5], ["Cl", "24e", 0.2447, 0, 0]]}}, "values": {"formation_energy_eV_per_atom": -2.379, "energy_above_hull_meV_per_atom": 0, "cohesive_energy_eV_per_atom": 3.75, "band_gap_eV": 0.56, "gap_is_direct": false, "least_direct_gap_eV": 0.61, "density_g_per_cm3": 4.19, "volume_Å3_per_atom": 28.9, "magnetic_order": "ferromagnetic", "kind_of_order_is_decided_in_this_method": false, "net_moment_μB_per_formula_unit": 6.0, "formation_energy_with_spin_orbit_eV_per_atom": -2.392, "band_gap_with_spin_orbit_eV": 0.43, "dimensions_of_bonding": 3, "is_polar": false, "nearest_neighbours_Å": {"Li–Cl": 2.56, "Am–Cl": 2.69, "Cs–Cl": 3.71}, "neighbours": {"Cs": "12 Cl at 3.71 Å [CsCl₁₂ cuboctahedron]", "Li": "6 Cl at 2.56 Å [LiCl₆ octahedron]", "Am": "6 Cl at 2.69 Å [AmCl₆ octahedron]", "Cl": "1 Li at 2.56 Å, 1 Am at 2.69 Å and 4 Cs at 3.71 Å"}, "lowest_mixture_of_other_formulas": [{"formula": "Cs2AmCl5", "space_group": "Pnma", "share_of_atoms": 0.8, "formation_energy_eV_per_atom": -2.434, "structure_is_by_analogy": true}, {"formula": "LiCl", "space_group": "Fm-3m", "share_of_atoms": 0.2, "formation_energy_eV_per_atom": -2.126, "structure_is_from": "the Materials Project"}], "energy_above_that_mixture_meV_per_atom": -7}, "notes_on_the_results": {"notes": ["Opposed spins lay about as low or lower in the rougher runs, and that order may not have been relaxed in the structure by which parallel spins then gained, so the kind of order isn't decided.", "Through its 6 Cl, Li shares corners with 6 Am. Through its 6 Cl, Am shares corners with 6 Li. That count leaves out Cs.", "The formation energy is relative to bcc Cs, bcc Li, double hcp Am (antiferromagnetic in r²SCAN+rVV10, unlike the real metal) and Cl₂ molecules.", "The relaxed crystal is itself among the listed phases, one built by analogy with a form of Cs₂LiSmCl₆.", "A distortion to a lower symmetry strains the crystal by up to 0.8% and shifts atoms by up to 0.02 Å, which is averaged out in the structure that is given.", "Both edges of the gap belong to the majority spin. The least direct gap within one spin lies at L. r²SCAN puts the filled 5f levels of americium too high and the empty ones too low, so the real gap may be much wider than r²SCAN's, as it was by 1.5 to 2 eV in our tests of three dioxides.", "Spin–orbit coupling changes the gap by at most a third, and on average narrows the direct gaps by under a third of the least one, so the bands are taken not to be inverted by it."]}, "run_times": {"relaxation_and_ground_state": ["r²SCAN+rVV10 single point, 10 runs (10 atoms, spin-polarised): from 36 s (4×4×4 k-mesh, light settings) to 88 s (5×5×5 k-mesh) on 4 vCPUs (Intel Xeon), summing to 8.1 min.", "r²SCAN+rVV10 single point, 8 runs (spin-polarised): from 11 s (20 atoms, 32 k-points, light settings) to 98 s (20 atoms, 64 k-points) on 16 vCPUs (Intel Xeon), summing to 6.0 min.", "r²SCAN+rVV10 relaxation, 5 runs (spin-polarised): from 55 s (20 atoms, 64 k-points, 4 steps) to 2.2 min (20 atoms, 150 k-points, 6 steps) on 16 vCPUs, summing to 7.8 min.", "r²SCAN+rVV10 single point with band energies, 3 runs (10 atoms, 5×5×5 k-mesh, spin-polarised): from 21 s (bands at 12 k-points) to 33 s (bands at 62 k-points) on 16 vCPUs (Intel Xeon), summing to 81 s.", "r²SCAN+rVV10 single point with band energies (10 atoms, 50 k-points, bands at 12 k-points, spin-polarised): 69 s on 4 vCPUs (Intel Xeon).", "r²SCAN+rVV10+SOC single point with band energies, 2 runs (10 atoms, 50 k-points): 3.9 min (bands at 12 k-points) and 4.3 min (with a search for the band edges over many further k-points) on 16 vCPUs (Intel Xeon).", "Together these used 6.9 vCPU-hours."]}}